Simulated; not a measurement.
{"formula": "MgWO4", "space_group": "P2/c", "property": "the cohesive energy", "method": {"name": "diffusion Monte Carlo on cohesion, starting from the crystal as relaxed in r²SCAN", "program": "QMCPACK 4.4.0; Quantum ESPRESSO 7.5", "as_run": ["QMCPACK calculated the energy by diffusion Monte Carlo, with the nodes of LDA's orbitals, for the structure that r²SCAN relaxed, and moved no atom."], "by_quantity": ["cohesive energy: diffusion Monte Carlo"], "in_general": "Fixed-node diffusion Monte Carlo on LDA's orbitals with ccECP pseudopotentials, extrapolated from two supercells and two time steps, without vibrations or spin–orbit coupling. In our tests this set-up missed twelve simple crystals' measurements without zero-point energy (Goldzak et al., 2022) by 0.05 eV per atom on average and 0.12 at most. r²SCAN's average was 0.06. This set-up missed some compounds of Ti or later groups' metals by up to 0.8. Quantum ESPRESSO gives the crystal's orbitals and size corrections, and QMCPACK its energy. The free atoms are QMCPACK's on PySCF's orbitals, or PySCF's alone for H, Li, Be, Na and Mg. Our own scripts extrapolate the energies.", "caveats": ["In our tests, compounds of Nb, Mo, Rh, Pd, W and Pt were bound too weakly, by up to 1.5 eV for each such atom, so the cohesive energy of MgWO₄ may be up to 0.25 eV per atom too low, beyond its error.", "Spin–orbit coupling, which is left out, lowers the free atoms by about 0.06 eV per atom, by measured or calculated levels, so the cohesive energy of MgWO₄ is too high by up to about that much, here and in a functional alike.", "The error is that of the walks' statistics and of the extrapolation from two supercells to an endless crystal, with an allowance for the fixed nodes and the pseudopotentials. That allowance, 0.06 eV per atom, mostly cancels between two forms of one formula. But a run scatters by about 0.02, or about its statistical error where that is larger, and such scatter doesn't cancel."]}, "notes": ["QMCPACK calculated the energy by diffusion Monte Carlo, with the nodes of LDA's orbitals, for the structure that r²SCAN relaxed, and moved no atom.", "The error is that of the walks' statistics and of the extrapolation from two supercells to an endless crystal, with an allowance for the fixed nodes and the pseudopotentials. That allowance, 0.06 eV per atom, mostly cancels between two forms of one formula. But a run scatters by about 0.02, or about its statistical error where that is larger, and such scatter doesn't cancel. The statistical error is a chosen aim, which longer walks would lower."], "caution": "Some of these results are doubtful; see the notes after them.", "values": {"cohesive_energy_by_diffusion_Monte_Carlo_in_eV_per_atom": 6.0, "correction_by_diffusion_Monte_Carlo_to_the_cohesive_energy_in_eV_per_atom": null}, "structure": {"cell": {"a": 4.685, "b": 5.687, "c": 4.923, "beta": 90.5}, "sites": [["Mg", "2e", 0, 0.1712, 0.25], ["W", "2f", 0.5, 0.6827, 0.25], ["O", "4g", 0.243, 0.1229, 0.5995], ["O", "4g", 0.284, 0.3925, 0.0634]], "relaxed_in": "r²SCAN", "starting_structure": "a measured one from the Crystallography Open Database"}, "notes_on_the_results": {"notes": ["Cohesive energy by diffusion Monte Carlo: 6.00 ± 0.09 eV per atom, from free atoms with the same pseudopotentials, without zero-point motion.", "r²SCAN itself gives 6.16 eV per atom. The difference, −0.16, doesn't count as a correction, since this set-up may have a larger error for such a compound.", "The walks were in supercells of 12 and 36 atoms at a time step of 0.025 Ha⁻¹, and in the smaller at 0.05 too. Their cohesive energies were first corrected in LDA, by +0.041 and +0.010 eV per atom for their k-points, and by −0.659 and −0.220 for their size, after Kwee, Zhang and Krakauer (2008). The extrapolation to an endless crystal then changes the larger's by +0.033, and that to no time step by −0.048. The walks' statistics alone give an error of 0.044. In our tests, compounds of Nb, Mo, Rh, Pd, W and Pt were bound too weakly, by up to 1.5 eV for each such atom, so the cohesive energy of MgWO₄ may be up to 0.25 eV per atom too low, beyond its error. Spin–orbit coupling, which is left out, lowers the free atoms by about 0.06 eV per atom, by measured or calculated levels, so the cohesive energy of MgWO₄ is too high by up to about that much, here and in a functional alike."], "on_the_method": {"uncertainty_of_the_calculation": {"cohesive energy": "0.09 eV per atom"}}}, "run_times": {"this_calculation": ["Quantum ESPRESSO, LDA ground states without and with the KZK finite-size correction (12 atoms, 4×4×4 k-mesh, 420 Ry cutoff): 7.5 min on 16 vCPUs (Intel Xeon)."]}}